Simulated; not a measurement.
{"series": "Ions by the loss of Me from AlMeₙ(NMe3), in the gas", "what_changes": "the number of Me ligands, n", "about": "These values are gathered from the members' own records, and the series may have further members that aren't given here. A pair of members is compared in the methods that have both. The methods disagree on it if two put it in opposite orders, each by more than any stated margin, and it's otherwise too close to tell if one is within that margin. Signs are counted likewise. A percentage is null where the mean size is within the margin. Agreement between methods doesn't show that they're right.", "quantities": [{"quantity": "the threshold at 0 K of dissociative attachment, with the electron on what is lost, in eV", "methods_and_checks": ["A threshold is the least energy that an electron has to bring for the parts at rest, with no barrier or resonance calculated, and a negative one means that the step gives out energy. Single points in PySCF, in a triple-zeta basis with diffuse functions (quadruple zeta for CCSD(T)), on ωB97X-D3(BJ) structures, with a shared spin–orbit shift and, unless the value is vertical, zero-point energy. A member may never have been made. Each ion has the lowest form that any start reached. Other isomers weren't searched for, and may lie lower. Thresholds of attachment aren't checked against measurements."], "members": [{"member": "e⁻ + AlMe(NMe3) → Al(NMe3) + CH3⁻", "ωB97M-V": 3.03, "PBE0-D3(BJ)": 2.88, "r²SCAN-D4": 2.84, "B2GP-PLYP-D3(BJ)": 2.93, "CCSD(T)": 2.92}, {"member": "e⁻ + AlMe2(NMe3) → AlMe(NMe3) + CH3⁻", "ωB97M-V": 2.15, "PBE0-D3(BJ)": 2.46, "r²SCAN-D4": 2.55, "B2GP-PLYP-D3(BJ)": 2.35, "CCSD(T)": 2.26}, {"member": "e⁻ + AlMe3(NMe3) → AlMe2(NMe3) + CH3⁻", "ωB97M-V": 3.79, "PBE0-D3(BJ)": 3.59, "r²SCAN-D4": 3.52, "B2GP-PLYP-D3(BJ)": 3.68, "CCSD(T)": 3.63}], "agreement": {"margin": 0.05, "all methods": {"on_each_member's_sign": {"agree": 3, "disagree": 0}, "on_each_pair's_order": {"agree": 3, "disagree": 0}}, "PBE0-D3(BJ) against ωB97M-V": {"on_each_member's_sign": {"agree": 3, "disagree": 0}, "on_each_pair's_order": {"agree": 3, "disagree": 0}, "mean_difference": -0.0133, "mean_absolute_difference_as_percent_of_the_mean_size": 7.4, "mean_absolute_difference_in_changes_between_members_as_percent_of_their_mean_size": 31.1}, "r²SCAN-D4 against ωB97M-V": {"on_each_member's_sign": {"agree": 3, "disagree": 0}, "on_each_pair's_order": {"agree": 3, "disagree": 0}, "mean_difference": -0.02, "mean_absolute_difference_as_percent_of_the_mean_size": 9.6, "mean_absolute_difference_in_changes_between_members_as_percent_of_their_mean_size": 40.9}, "B2GP-PLYP-D3(BJ) against ωB97M-V": {"on_each_member's_sign": {"agree": 3, "disagree": 0}, "on_each_pair's_order": {"agree": 3, "disagree": 0}, "mean_difference": -0.00333, "mean_absolute_difference_as_percent_of_the_mean_size": 4.6, "mean_absolute_difference_in_changes_between_members_as_percent_of_their_mean_size": 18.9}, "CCSD(T) against ωB97M-V": {"on_each_member's_sign": {"agree": 3, "disagree": 0}, "on_each_pair's_order": {"agree": 3, "disagree": 0}, "mean_difference": -0.0533, "mean_absolute_difference_as_percent_of_the_mean_size": 4.2, "mean_absolute_difference_in_changes_between_members_as_percent_of_their_mean_size": 16.5}}}, {"quantity": "the threshold at 0 K of dissociative ionisation, in eV", "methods_and_checks": ["A threshold is the least energy that an electron has to bring for the parts at rest, with no barrier or resonance calculated, and a negative one means that the step gives out energy. Single points in PySCF, in a triple-zeta basis with diffuse functions (quadruple zeta for CCSD(T)), on ωB97X-D3(BJ) structures, with a shared spin–orbit shift and, unless the value is vertical, zero-point energy. A member may never have been made. Each ion has the lowest form that any start reached. Other isomers weren't searched for, and may lie lower. The check that follows covers only the members that are marked as within it. On 16 measured thresholds of dissociative ionisation (of halomethanes, three hydrides and three carbonyls), ωB97M-V is off by a mean of 0.25 eV (2.1%), which passes the limit of 3% that was set beforehand, as do its trends."], "members": [{"member": "e⁻ + AlMe(NMe3) → Al(NMe3)⁺ + CH3 + 2 e⁻", "ωB97M-V": 7.47, "PBE0-D3(BJ)": 7.55, "r²SCAN-D4": 7.51, "B2GP-PLYP-D3(BJ)": 7.42, "CCSD(T)": 7.6}, {"member": "e⁻ + AlMe2(NMe3) → AlMe(NMe3)⁺ + CH3 + 2 e⁻", "ωB97M-V": 8.22, "PBE0-D3(BJ)": 8.22, "r²SCAN-D4": 8.15, "B2GP-PLYP-D3(BJ)": 8.15, "CCSD(T)": 8.33}, {"member": "e⁻ + AlMe3(NMe3) → AlMe2(NMe3)⁺ + CH3 + 2 e⁻", "ωB97M-V": 8.32, "PBE0-D3(BJ)": 8.23, "r²SCAN-D4": 8.15, "B2GP-PLYP-D3(BJ)": 8.21, "CCSD(T)": 8.37}], "agreement": {"margin": 0.05, "all methods": {"on_each_member's_sign": {"agree": 3, "disagree": 0}, "on_each_pair's_order": {"agree": 2, "disagree": 0, "too_close_to_tell": 1}}, "PBE0-D3(BJ) against ωB97M-V": {"on_each_member's_sign": {"agree": 3, "disagree": 0}, "on_each_pair's_order": {"agree": 2, "disagree": 0, "too_close_to_tell": 1}, "mean_difference": -0.00333, "mean_absolute_difference_as_percent_of_the_mean_size": 0.7, "mean_absolute_difference_in_changes_between_members_as_percent_of_their_mean_size": 20.0}, "r²SCAN-D4 against ωB97M-V": {"on_each_member's_sign": {"agree": 3, "disagree": 0}, "on_each_pair's_order": {"agree": 2, "disagree": 0, "too_close_to_tell": 1}, "mean_difference": -0.0667, "mean_absolute_difference_as_percent_of_the_mean_size": 1.2, "mean_absolute_difference_in_changes_between_members_as_percent_of_their_mean_size": 24.7}, "B2GP-PLYP-D3(BJ) against ωB97M-V": {"on_each_member's_sign": {"agree": 3, "disagree": 0}, "on_each_pair's_order": {"agree": 3, "disagree": 0}, "mean_difference": -0.0767, "mean_absolute_difference_as_percent_of_the_mean_size": 1.0, "mean_absolute_difference_in_changes_between_members_as_percent_of_their_mean_size": 7.1}, "CCSD(T) against ωB97M-V": {"on_each_member's_sign": {"agree": 3, "disagree": 0}, "on_each_pair's_order": {"agree": 2, "disagree": 0, "too_close_to_tell": 1}, "mean_difference": 0.0967, "mean_absolute_difference_as_percent_of_the_mean_size": 1.2, "mean_absolute_difference_in_changes_between_members_as_percent_of_their_mean_size": 9.4}}}]}